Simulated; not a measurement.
{"formula": "Ga2Se3", "space_group": "Cc", "property": "point defect", "of": {"defect": "Br on Se's site", "site": ["Se", "4a", 0.1342, 0.4146, 0.3631]}, "method": {"name": "HSE06 supercell at one k-point, with the atoms held where r²SCAN left them after a search in PBEsol, and corrected for its size", "program": "VASP 6.6.1, with our DFT code for the band gap and the permittivities, and pydefect 0.10.1 for the correction", "known_error": "Twenty donors' levels were 0.13 eV from measured ones on average, but the eight deeper than 0.1 eV were 0.3 off and the worst 1.2."}, "notes": ["Charges from +1 to −1 were calculated, in a supercell of 50 atoms whose images lie 10.9 Å apart. There, at one mean-value k-point, away from Γ, VASP relaxed twelve defect structures with PBEsol, and then, with r²SCAN, the best at each charge that the defect held. A relaxation stops, often at its first step in the second functional, once it is predicted to gain under 4 meV more in the first or 8 meV in the second, and that gain is counted. One that runs out of steps may have up to 50 meV left. The size correction (after Kumagai and Oba) uses a static permittivity of 9.5 to 12.0 by axis. Of three sites it is on the one that is lowest at a charge of +1, by 0.51 and 0.55 eV in PBEsol. Its other charges were started only there, and on another site its levels may differ.", "Only the nearest neighbours are listed, so longer bonds may be left out.", "The remaining notes are on the crystal's structure and ground state.", "The gap in r²SCAN is typically 20 to 30% too narrow, by our tests."], "caution": "Some of these results are doubtful; see the notes after them.", "values": {"host_band_gap_eV": 2.11, "stable_charges": null, "transition_levels": [{"charges": "+1/-1", "above_valence_band_eV": null, "below_conduction_band_eV": null}]}, "structure": {"cell": {"a": 6.727, "b": 11.829, "c": 6.696, "beta": 108.6}, "sites": [["Ga", "4a", 0, 0.085, 0], ["Ga", "4a", 0.032, 0.2514, 0.5036], ["Se", "4a", 0.1342, 0.4146, 0.3631], ["Se", "4a", 0.145, 0.2565, 0.8898], ["Se", "4a", 0.1617, 0.0782, 0.3849]], "relaxed_in": "r²SCAN", "starting_structure": "a measured one from the Crystallography Open Database"}, "ground_state": {"method": "r²SCAN", "program": "our DFT code", "energy_above_hull_meV_per_atom": 0, "magnetic_order": "none"}, "notes_on_the_results": {"notes": ["VASP then ran HSE06 on four of the defect's structures and on the perfect cell, with the atoms held. Those are the states that were stable in r²SCAN or might become so, and the hybrid hasn't tested any other charge. The valence-band top is the perfect cell's highest level, moved by r²SCAN's step from its k-point to the true top, and the gap of 2.1 eV is HSE06's by our DFT code.", "As the Fermi level rises through the gap, the defect's charge seems to go from +1 to −1. (+1/−1) isn't settled: at a charge of 0, the study in r²SCAN, with self-interaction taken out, traps its electron, and the hybrid binds it less than that study does, and by under 0.6 eV if at all, on a structure from that study. Whatever that state's energy, the charges +1 and −1 cross 1.91 eV above the valence-band top and 0.20 eV below the conduction-band bottom, so the donor level is at least that deep. The charge of −1 may not be stable at all, since the state at a charge of 0 may lie lower.", "Counting from the valence-band top, the study from r²SCAN's energies, in the same gap, has (+1/0) at 1.73 eV; (0/−1) unsettled at 1.91 eV. That study's energy at a charge of 0 isn't plain r²SCAN's, whose self-interaction tends to spread a carrier. The trapped electron's energy is taken from its orbital, as calculated in the same structure without that carrier. Not all of that study's levels are settled.", "At a charge of +1, it has 2 Ga at 2.49 Å, where Se had 2 Ga at 2.34 Å. At a charge of −1, it has 1 Ga at 2.31 Å, where Se had 2 Ga at 2.34 Å (of which 1 Ga is now 4.25 Å away), and one Ga atom has moved 1.9 Å away from the defect's site.", "With self-interaction taken out, the study in r²SCAN traps an electron 0.38 eV from the conduction-band bottom, at a charge of 0. Methods can differ by half an eV or more on such a carrier, even on one structure.", "These further numbers aren't settled. A state at a charge of 0 isn't counted, since a carrier is bound less than in r²SCAN with its self-interaction taken out. If it is counted, then by HSE06's own states, at +1, 0 and −1, the metastable (+1/0) lies 0.10 eV below the conduction-band bottom.", "The remaining notes are on the crystal's structure and ground state.", "Only estimates put some other structures of this formula higher, so one may still be lower. They rest partly on a stored DFT result in VASP's r²SCAN, shifted by a fit to the scale of our DFT code's r²SCAN, and partly on a structure that a learned potential relaxed, and DFT didn't."]}, "run_times": {"this_property": ["Our DFT code, r²SCAN single point (10 atoms, 36 k-points): 5 s on 4 vCPUs (AMD EPYC 9R05).", "Our DFT code, HSE06 single point with band energies (10 atoms, 36 k-points, bands at 1 k-point): 69 s on 16 vCPUs (AMD EPYC).", "Our DFT code, r²SCAN single point with band energies (10 atoms, 80 k-points, bands at 4 k-points): 47 s on 4 vCPUs (Intel Xeon).", "Our DFT code, r²SCAN DFPT Γ-point phonons, permittivity and Born charges with their ground state (10 atoms, 4×4×4 k-mesh, 6×6×6 k-mesh for the density and further k-points of its own for the field's response): 2.1 min on 16 vCPUs (AMD EPYC).", "pydefect, finite-size charge corrections, 16 runs: 2 to 3 s each on 4 vCPUs (AMD EPYC), summing to 39 s.", "Its runs, timed or not, include those on the perfect crystal, and the semilocal search for the defect's structures."]}}